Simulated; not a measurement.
{"formula": "Y2S2BrCl", "space_group": "Pmm2", "property": "refractive index and optical absorption", "method": {"name": "r²SCAN+rVV10 by independent particles, moved to HSE06's gap, without excitons, local fields, phonons or spin–orbit coupling", "program": "dft", "known_error": "In our tests on 54 crystals with direct gaps over 1.2 eV, it missed the refractive index measured below the gap by 3% on average, while Abbe numbers were about a quarter too high, and absorption near the edge was often only half the measured."}, "notes": ["Local fields would lower the index and the absorption most for light polarised perpendicular to its layers. In our tests on four layered semiconductors, that index less the one within the layers was 0.2 to 0.6 too high, so a large birefringence may be half the real one, and a small one many times too small or of the wrong sign.", "The onsets share the error of HSE06's gap. In our tests on 150 semiconductors to which it gave 1 to 4 eV, HSE06 missed the measured gap by 0.3 eV on average, and was up to about 1 eV too narrow in ionic ones.", "The remaining notes are on the crystal's structure and ground state.", "The gap in r²SCAN+rVV10 is typically 20 to 30% too narrow, by our tests."], "caution": "The crystal's structure or ground state is in some doubt; see the notes after the results.", "values": {"refractive_index_at_long_wavelengths": 2.09, "electronic_permittivity": 4.37, "refractive_index_at_589_nm": 2.17, "refractive_index_at_589_nm_by_polarisation": {"along a": 2.17, "along b": 2.25, "along c": 2.08}, "birefringence_at_long_wavelengths": 0.131, "birefringence_at_589_nm": 0.168, "abbe_number": 19, "onset_of_direct_absorption_at_1_per_μm_eV": 4.3, "onset_above_band_gap_eV": 0.42, "onset_of_direct_absorption_at_10_per_μm_eV": 4.41, "direct_absorption_at_589_nm_per_μm": 0, "efficiency_of_an_ideal_solar_cell_0.5_μm_thick_by_direct_absorption_percent": 0.0}, "structure": {"cell": {"a": 4.03, "b": 5.354, "c": 7.711}, "sites": [["Y", "1a", 0, 0, 0], ["Y", "1d", 0.5, 0.5, 0.2982], ["S", "1b", 0, 0.5, 0.0585], ["S", "1c", 0.5, 0, 0.243], ["Br", "1b", 0, 0.5, 0.5518], ["Cl", "1c", 0.5, 0, 0.7746]], "relaxed_in": "r²SCAN+rVV10", "starting_structure": "a calculated one from the Open Quantum Materials Database"}, "ground_state": {"method": "r²SCAN+rVV10", "program": "dft", "energy_above_hull_meV_per_atom": 7, "magnetic_order": "none"}, "notes_on_the_results": {"notes": ["Every transition is moved up by 0.64 eV, which makes the least direct gap 3.88 eV, as in HSE06. That is also its band gap.", "The transition across r²SCAN+rVV10's least direct gap, at Γ, is forbidden or nearly so: its Kane energy 2|p|²/m is under 0.01 eV. The first transition at that point whose mean Kane energy is 1 eV or more lies 0.46 eV higher.", "Direct absorption that is under 1 per μm, but can still matter in a thick piece, begins at the least direct gap of 3.88 eV.", "Some polarisation reaches 1 per μm at 4.26 eV, and at 4.34 eV all of them do, a spread of 0.08 eV. By axis, it is first reached at 4.30 eV along a, 4.34 eV along b and 4.26 eV along c.", "Up to 11 eV, the mean ε₂, smoothed by 0.1 eV, has peaks of 5.8 at 4.8 eV, 5.0 at 6.8 eV and 6.7 at 8.2 eV.", "The remaining notes are on the crystal's structure and ground state.", "The crystal's relaxation moved far from the starting structure."]}, "run_times": {"this_property": ["HSE06 single point with band energies (6 atoms, 32 k-points, bands at 3 k-points): 11 s on 16 vCPUs (Intel Xeon).", "r²SCAN+rVV10 single point with independent-particle optics (6 atoms, 108 k-points, 65 bands, k·p interpolation between the k-points): 46 s on 4 vCPUs (Intel Xeon).", "r²SCAN+rVV10 single point with independent-particle optics (6 atoms, 108 k-points, 1 k-point for the optics, 24 empty bands): 24 s on 4 vCPUs (Intel Xeon).", "Together these used 7.6 vCPU-minutes."]}}